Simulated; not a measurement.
{"step": "Si2H6* → 2 SiH3*", "covered_by": "Me-amd*, 4 in the cell, or 2.5 a nm²", "abbreviations": {"Me-amd": "N,N'-dimethylacetamidinate, C4H9N2"}, "face": "Ir(111)", "about": "Part of a network of reactions for the thermal atomic layer deposition of Ir on itself. The slab was cut from the crystal at rev-vdW-DF2's lattice (a = 3.859 Å), and is 11.1 Å thick, with its lowest 67% of atoms held. In rev-vdW-DF2's tests of this slab with Cl, CO and an adatom, a finer k-mesh than the energies' moved an energy of adsorption by up to 0.02 eV (1.0%), a wider cell (where the site was the same) by 0.05 eV (2.3%), and more held layers by 0.06 eV (2.9%), where the percentages are of those energies' mean size.", "method": "Plane-wave PAW DFT in our DFT code. rev-vdW-DF2 made the structures and vibrations, from starts that learned potentials proposed, and r²SCAN+rVV10, optB88-vdW and RPBE are single points on those structures. optB88-vdW is close kin to rev-vdW-DF2, so their agreement shows little. RPBE has no dispersion, so it binds large fragments too weakly, to the slab and to each other. A star marks what is adsorbed. Energies are electronic, with no zero-point energy unless they say so. PET-MAD ran with D3 dispersion. The slab is Ir150, with its lowest 100 atoms held, in a cell of 1.61 nm² by 32.5 Å, with a dipole correction. Its k-mesh is 2×2 shifted for structures and 3×3 shifted for energies, which are extrapolated from a Gaussian smearing of 0.2 eV. Each energy had a search for lower electronic states. rev-vdW-DF2's also tested for a magnet, and the other methods have spin only where it found one. In a bond or a structure the slab's atoms are marked (s) and the layer's (l), and z is from the slab's highest atom under the layer alone. Atoms count as bonded within 1.22 times the sum of their covalent radii plus 0.1 Å, and hollows of different stacking aren't told apart. Wavenumbers are with the slab held still, so by the reduced mass the stretch of a bond to one of its atoms is too low, by up to about half where that atom is much the lighter. The layer is held still too, so the stretch of a heavy atom's bond to one of its light atoms can be several times too low. The layer's copies are spectators, and whatever the equation names is added to them. Every structure has that same count, which stay whole on the slab but are arranged anew, and its energy is taken against the layer alone, as its own search arranged it, which needn't be the lowest way. What is added can squeeze the spectators into the rest of a small cell, which can cost more than on a wide face at this coverage. Only a metal atom that is added, bare or in a complex, may bond to spectators, and not if one of its ligands is their like. Any other bond to one counts as another species, and so as another step. Whether such a layer would form, or last at a process's temperature, isn't tested here. Each reactant and product is at its lowest found, in a cell of its own with the whole layer. But Si2H6* was sought by landing the free molecule, so a lower form may lie behind a barrier. A path may pass through such a form, and the values still count from the given one.", "the_layer_alone_in_rev-vdW-DF2": {"copies_by_their_bonds": {"N to 1 Ir (×2)": 4}}, "search": "The learned potential PET-MAD began 36 scans and 80 guesses with the bonds half made, and refined the lowest. DFT tried 4 of its lowest paths, and a lower one may exist. Moves between sites, of the spectators too, are taken to be faster than the step.", "known_errors": ["Against 15 barriers of small molecules on Ru, Rh, Ir and NiAl, derived from measurements (three are those of functionals that match molecular beams, one of them RPBE), the mean absolute error was 0.41 eV (46% of the mean size) in rev-vdW-DF2, 0.50 (55%) in r²SCAN+rVV10, 0.35 (39%) in optB88-vdW and 0.16 (18%) in RPBE. On average rev-vdW-DF2 put the 7 from the gas 0.56 eV (77%) too low, the 5 splittings on the surface 0.29 eV (31%) too low and the 3 recombinations 0.28 eV (22%) too high. In rev-vdW-DF2, 29 differences between them of over 0.2 eV (0.87 on average) were 58% off, and 86% had the right sign. So rev-vdW-DF2 missed our pass mark (0.2 eV and 25%, with differences under 50% off and 85% right in sign). RPBE met it. Trends between faces are barely tested. No measured case had a halogen, a precursor or a large ligand, or was on Mo or a silicide.", "That check is of clean faces. Among spectators only two values were checked, water's binding among O on Ru and CO's barrier to burning among O on Rh (with 0.44 of a layer, against the measured 0.5), and the mean absolute error was 0.18 eV (20% of the mean size) in rev-vdW-DF2, 0.33 (37%) in r²SCAN+rVV10, 0.18 (21%) in optB88-vdW and 0.27 (30%) in RPBE. These are too few for a pass.", "A lower arrangement may exist. A fragment that is no step's reactant has seldom had such a start.", "Of 161 random states and tops on covered faces, a search twice as long from another seed found one lower by over 0.1 eV for 29 (18%), by 1.12 eV at most, and only a higher one for 25. It found one for 1 of the 2 that had none.", "In 14 random cases with no spin in the narrower cells, VASP's r²SCAN+rVV10 gave the saddles' heights over their two ends within 0.008 eV of this program's on average (1.0% of their mean size), and 0.04 eV at worst."], "outcome": "On the lowest proposed path DFT couldn't converge this step's saddle, so the barrier is only an estimate, which may be too high or too low. The top is no stationary point: DFT relaxed it with its reacting coordinates held where PET-MAD's path was highest, and with springs on any other bond within the adsorbate that was about to part. Its distances from the slab were held too, as a first relaxation slid away from that point or was otherwise unsound. ", "reaction_energy_eV": {"covered": {"rev-vdW-DF2": -3.65, "r²SCAN+rVV10": -4.21, "optB88-vdW": -3.3, "RPBE": -3.05, "range": "1.16 eV, 33% of their mean size (0.91 eV without RPBE)", "signs": "agree"}}, "in_rev-vdW-DF2": {"apart": {"Si2H6*": "it lies clear of the slab", "SiH3*": "Si to 2 Ir; H to 1 Ir"}, "at_the_top": {"bonds_to_the_slab_Å": {"H3–Ir(s)": [1.9]}, "own_bonds_Å": {"Si1–H2": 1.49, "Si1–H3": 1.55, "Si1–H4": 1.5, "Si1–Si5": 2.33, "Si5–H6": 1.5, "Si5–H7": 1.49, "Si5–H8": 1.5}, "bader_charge_e": 0.01, "bader_charges_e": {"Si1": 1.89, "H2": -0.64, "H3": -0.53, "H4": -0.65, "Si5": 1.89, "H6": -0.65, "H7": -0.63, "H8": -0.66}, "work_function_eV": {"the_layer_alone": 3.1, "with_it": 3.19}, "wavenumbers_cm-1": "50 61 78 102 141 238 358 383 439 459 556 617 723 831 865 905 915 930 1682 2098 2122 2129 2149 2182", "to_the_nearest_spectators_Å": ["H7–H(l) 2.26", "Si5–H(l) 2.49", "Si1–C(l) 3.31"], "structure_Å": "Si1 0.00 0.00 3.22; H2 1.19 -0.89 3.24; H3 -0.64 0.07 1.81; H4 -0.97 -0.58 4.20; Si5 0.48 2.13 4.02; H6 -0.74 2.69 4.69; H7 0.95 3.07 2.96; H8 1.53 2.05 5.09; Ir(s) -0.33 0.04 -0.06; H(l) 0.68 5.31 3.01; H(l) 2.58 1.43 2.89; C(l) -2.90 -1.48 2.61"}}, "notes": ["Some of the clean face's values are from a cell of another width.", "In RPBE the reactant lies above the free molecule at this structure, so barriers and rates from that state mean little there."], "doubts": ["The barrier to getting through the layer from the gas has no estimate here, and may be what limits this step.", "Some of these results are doubtful; see the notes after them."], "notes_on_the_results": {"doubts": ["On PET-MAD 37 of 56 starts of Si2H6* broke up, so it may split where it reaches the slab, as most of those starts put it in a ready hole in the layer. Its state is only the lowest that stayed whole.", "SiH3* is 0.22 eV higher in rev-vdW-DF2 in the lowest pose found with no bond past the usual limit."]}, "run_times": ["a search for a fragment's layers with the learned potential PET-MAD (270 atoms): 10,262 s on 16 vCPUs (AMD EPYC).", "anneals by molecular dynamics, and relaxations with a learned potential, and not DFT (210 atoms): 48 s on one shared H100.", "relaxations with a learned potential, and not DFT (210 atoms): 1 s on one shared H100.", "rev-vdW-DF2 relaxation of a slab in our DFT code, 4 runs (210 atoms): 426 to 557 s each on 16 vCPUs (AMD EPYC).", "rev-vdW-DF2 single point on a slab in our DFT code, with a search for lower electronic states, 3 runs (210 to 218 atoms): 819 to 1,095 s each on 32 vCPUs (AMD EPYC, Intel Xeon).", "a search for a fragment's poses with the learned potential PET-MAD (158 atoms): 569 s on 16 vCPUs (AMD EPYC).", "a search for a fragment's poses among spectators with the learned potential PET-MAD (218 atoms): 1,754 s on 16 vCPUs (Intel Xeon).", "a search for a step's saddles with the learned potential PET-MAD (218 atoms): 7,891 s on 16 vCPUs (Intel Xeon).", "rev-vdW-DF2 search for a saddle and its ends in our DFT code, with the learned potential PET-MAD choosing the steps (218 atoms): 8,846 s on 16 vCPUs (Intel Xeon).", "r²SCAN+rVV10 single point on a slab in our DFT code, with a search for lower electronic states, 2 runs (210 to 218 atoms): 511 to 964 s each on 32 vCPUs (AMD EPYC, Intel Xeon).", "optB88-vdW single point on a slab in our DFT code, with a search for lower electronic states, 2 runs (210 to 218 atoms): 142 to 192 s each on 32 vCPUs (AMD EPYC).", "RPBE single point on a slab in our DFT code, with a search for lower electronic states, 2 runs (210 to 218 atoms): 121 to 141 s each on 32 vCPUs (AMD EPYC, Intel Xeon).", "rev-vdW-DF2 single point on a slab in our DFT code, with a search for lower electronic states (210 atoms): 264 s on 16 vCPUs (Intel Xeon).", "rev-vdW-DF2 relaxation of a held top in our DFT code, with the learned potential PET-MAD choosing the steps (218 atoms): 372 s on 16 vCPUs (Intel Xeon).", "rev-vdW-DF2 force constants of an adsorbate by finite differences in our DFT code, 2 runs (218 atoms): 2,134 to 2,150 s each on 16 vCPUs (Intel Xeon)."]}